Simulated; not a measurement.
{"formula": "Y3Ir2Si3", "space_group": "Cmcm", "property": "optical response and colour of a metal", "method": {"name": "r²SCAN", "program": "dft", "known_error": "In our tests on 21 metals, its reflectance near 633 nm missed the measured one by 4 percentage points in the median, but by 19 to 28 in copper, TiN and AuAl₂, and in an earlier test by 38 in VN."}, "notes": ["The spectrum is that of independent particles, without local fields or spin–orbit coupling. The free electrons' damping isn't calculated, but taken as 0.1 eV. The transitions between bands are smeared by 0.1 eV, and their lifetimes, which would smooth peaks and dips, are left out.", "A reflectance is a flat surface's at normal incidence, and the colour is that of its mirror reflection in daylight. They and ε are means over polarisations. The film is free-standing and has that mean ε, and the sunlight is AM1.5G. The sphere is far smaller than the wavelength, and a value for a range is a mean over photon energy. The dip is the lowest clear local minimum from 390 to 750 nm, and its place is only rough.", "The lowest plasmon is taken as the first energy at which ε₁ rises through zero with an ε₂ under 2, or under 5 if that zero is sharp. The strongest peak of energy loss can lie far higher. Over 8 eV ε₁ often grazes zero, so the plasmon can be many eV wide, and another zero could have counted. Its energy hasn't been tested against measurement."], "structure": {"cell": {"a": 4.186, "b": 10.673, "c": 13.628}, "sites": [["Y", "4c", 0, 0.1445, 0.25], ["Y", "8f", 0, 0.4225, 0.1151], ["Ir", "8f", 0, 0.2865, 0.5812], ["Si", "4c", 0, 0.8339, 0.25], ["Si", "8f", 0, 0.1132, 0.039]], "relaxed_in": "r²SCAN", "starting_structure": "a calculated one, made by putting other elements into a structure from the Materials Project or the Crystallography Open Database and relaxing it with the learned potential PET-OMat"}, "values": {"unscreened_plasma_energy_of_free_electrons_eV": 2.21, "least_unscreened_plasma_energy_over_polarisations_eV": 1.78, "polarisation_of_plasmon_and_onset": "along a", "lowest_plasmon_eV": 17.32, "interband_onset_eV": null, "reflectance_percent": {"450 nm": 40, "550 nm": 42, "633 nm": 45, "650 nm": 45}, "permittivity_at_633_nm": {"ε1": 4.9, "ε2": 15}, "dip_in_reflectance": {"wavelength_nm": 480, "reflectance_percent": 40}, "interband_ε2": {"0.5 eV": 25, "0.75 eV": 22, "1 eV": 23, "1.25 eV": 22, "1.5 eV": 20, "2 eV": 15, "3 eV": 12, "5 eV": 8.4}, "colour_CIELAB": {"L*": 71, "a*": 1, "b*": 2, "C*": 3}, "sunlight_absorbed_by_an_opaque_piece_percent": 53, "daylight_through_a_10_nm_film_percent": 32, "width_of_hyperbolic_range_eV": 0.0, "absorption_of_a_small_sphere_in_water_um2_per_um3": {"400 to 700 nm": 13, "700 to 1350 nm": 5.2}, "mean_interband_ε2_from_800_to_2500_nm": 22}, "ground_state": {"method": "r²SCAN", "program": "dft", "energy_above_hull_meV_per_atom": 9, "magnetic_order": "none"}, "notes_on_the_results": {"notes": ["The free electrons' plasma energy is 2.21 eV (2.7 along a, 2.0 along b and 1.8 along c). The plasmon is given for light polarised along a, where the crystal conducts best. That polarisation's ε₁ first rises through zero at 0.69 eV, but with an ε₂ of 19 that is too damped to count as a plasmon. The lowest zero that is sharp, or has little loss, is the plasmon at 17.32 eV.", "For light polarised along a, the ε₂ of the transitions between bands is already over 1 at 0.3 eV, the lowest energy that is looked at, so no onset is given. A clear window, in which it stays under 1 just above the plasmon, is looked for only where the plasmon lies under 5 eV.", "At 633 nm, depending on the polarisation, it reflects 46% along a, 42% along b and 46% along c, a contrast of 4 points.", "The absorption of a small sphere of it in water has no strong, clear peak between 0.5 and 5 eV, but rises to 52 μm² per μm³ by 5 eV. The sphere's plasmon needs ε₁ near −3.5 and a small ε₂.", "From 4.56 eV to 5.47 eV, ε₁ is negative for one polarisation and positive for another, and that is the widest of several such stretches. But to count as hyperbolic it has to be larger in size than ε₂ in both, and no such range is 0.05 eV wide. Within that stretch it comes nearest at 4.96 eV, where ε is 1.5 + 7.1i along a, 0.01 + 9.6i along b and −1.6 + 8.9i along c."]}, "run_times": {"this_property": ["r²SCAN single point with independent-particle optics (16 atoms, 192 k-points, 219 bands, k·p interpolation between the k-points): 4.0 min on 4 vCPUs (AMD EPYC)."]}}